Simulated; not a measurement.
{"step": "Ir(C2H4)2(Cp)* + O* → Ir(cyclo[CCHCHCHCH])(C2H4)2* + OH*", "abbreviations": {"Cp": "cyclopentadienyl, C5H5"}, "face": "Ir(100)", "about": "Part of a network of reactions for the thermal atomic layer deposition of Ir on itself. The slab was cut from the crystal at rev-vdW-DF2's lattice (a = 3.859 Å), and is 7.7 Å thick, with its lowest 60% of atoms held. In rev-vdW-DF2 its surface energy is 22% above that of the lowest face that was tried, (111). In rev-vdW-DF2's tests of this slab with Cl, CO and an adatom, a finer k-mesh than the energies' moved an energy of adsorption by up to 0.009 eV (0.5%), a wider cell (where the site was the same) by 0.02 eV (0.9%), and more held layers by 0.06 eV (3.3%), where the percentages are of those energies' mean size. This face is as it was cut. A real clean Ir(100) takes on a denser, nearly hexagonal top layer, which many adsorbates undo, and which wasn't calculated.", "method": "Plane-wave PAW DFT in our DFT code. rev-vdW-DF2 made the structures and vibrations, from starts that learned potentials proposed, and r²SCAN+rVV10, optB88-vdW and RPBE are single points on those structures. optB88-vdW is close kin to rev-vdW-DF2, so their agreement shows little, and RPBE has no dispersion, so it binds large fragments too weakly. A star marks what is adsorbed. Each fragment is alone in its cell on a clean face, where a film that grows is crowded and rough. Energies are electronic, with no zero-point energy unless they say so. The slab is Ir125, with its lowest 75 atoms held, in a cell of 1.86 nm² by 27.5 Å, with a dipole correction. Its k-mesh is 2×2 shifted for structures and 3×3 shifted for energies, which are extrapolated from a Gaussian smearing of 0.2 eV. Each energy had a search for lower electronic states. rev-vdW-DF2's also tested for a magnet, and the other methods have spin only where it found one. Wavenumbers are with the slab held still, so by the reduced mass the stretch of a bond to one of its atoms is too low, by up to about half where that atom is much the lighter. Reactants and products are each at their lowest found, and apart, from runs that aren't among those timed here. For a metal complex that any cycle doses, a whole silane, H2, O2, O3 and N2O, that is only among the forms in which it lands from the gas. Atoms count as bonded within 1.22 times the sum of their covalent radii plus 0.1 Å, and hollows of different stacking aren't told apart.", "search": "The learned potential PET-MAD began 18 scans and 40 guesses with the bonds half made, and refined the lowest, which it also tried at 24 other places. Another learned potential climbed from 32 copies of the lowest tops. DFT tried 3 of the lowest paths, and a lower one may exist. Moves between sites and conformers are taken to be faster than the step. One calculator jumped between all these structures, which is the likely cause of any warning on its trajectory's energy.", "known_errors": ["Against 15 barriers of small molecules on Ru, Rh, Ir and NiAl, derived from measurements (three are those of functionals that match molecular beams, one of them RPBE), the mean absolute error was 0.41 eV (46% of the mean size) in rev-vdW-DF2, 0.50 (55%) in r²SCAN+rVV10, 0.35 (39%) in optB88-vdW and 0.16 (18%) in RPBE. On average rev-vdW-DF2 put the 7 from the gas 0.56 eV (77%) too low, the 5 splittings on the surface 0.29 eV (31%) too low and the 3 recombinations 0.28 eV (22%) too high. In rev-vdW-DF2, 29 differences between them of over 0.2 eV (0.87 on average) were 58% off, and 86% had the right sign. So rev-vdW-DF2 missed our pass mark (0.2 eV and 25%, with differences under 50% off and 85% right in sign). RPBE met it. Trends between faces are barely tested. No measured case had a halogen, a precursor or a large ligand, or was on Mo or a silicide.", "In all 26 whole reactions that were checked against tabulated enthalpies (of metal halides, carbonyls and RuO₄), all four methods put the way from the gaseous precursor to the film too far uphill, by a mean 1.6 to 1.9 eV a molecule (47% to 57% of the mean size). Their spread doesn't show this error, and how it's shared among the steps is unknown.", "A random 162 steps were searched again on PET-MAD alone, about three times as hard and from another seed. In rev-vdW-DF2 its top was over 0.1 eV lower (about 14% of a typical barrier) in 24, and that much higher in 11. Only 10 of the lower ones were converged saddles that lead to the products, and those were at most 0.5 eV lower.", "As a test of the program alone, VASP made r²SCAN+rVV10 single points on the same structures for 1099 steps of smaller fragments without spin. Its barriers differed from our DFT code's by a mean 0.004 eV (0.6% of their mean size), and by at most 0.03."], "outcome": "The top is a saddle that was converged on DFT's forces, with a negative curvature along its mode. DFT relaxations from its two sides gave the structures before and after it. Those could stop at 0.05 eV/Å, so either may be a shelf and no true minimum. It's the highest point of a path of several stages, not all of which DFT followed.", "top_above_the_reactants_eV": {"rev-vdW-DF2": 0.2, "r²SCAN+rVV10": 0.2, "optB88-vdW": 0.23, "RPBE": 0.37, "range": "0.17 eV, 68% of their mean size (0.03 eV without RPBE)"}, "reaction_energy_eV": {"rev-vdW-DF2": -3.51, "r²SCAN+rVV10": -3.83, "optB88-vdW": -3.36, "RPBE": -2.63, "range": "1.20 eV, 36% of their mean size (0.47 eV without RPBE)", "signs": "agree"}, "rates": {"about": "By transition-state theory, at kT/h over the highest in free energy of the top and the two sides, with no tunnelling, diffusion or count of equivalent paths. Where two fragments meet, a constant is per site, and is to be multiplied by both coverages. The adsorbate's atoms vibrate harmonically on a rigid slab, with imaginary modes and those under 50 cm⁻¹ raised to that, which understates the entropy of what is loosely bound.", "°C": [200, 300, 400], "forward": {"rev-vdW-DF2_zero_point_change_to_the_top_eV": -0.15, "rev-vdW-DF2_prefactor_over_the_top_at_300_°C_per_s": "1.5e+12", "log10_rate_constant_per_s": {"rev-vdW-DF2": [11.6, 11.7, 11.8], "r²SCAN+rVV10": [11.6, 11.7, 11.8], "optB88-vdW": [11.2, 11.4, 11.5], "RPBE": [9.8, 10.2, 10.5], "range": [1.8, 1.5, 1.3], "range_without_RPBE": [0.4, 0.3, 0.3]}}, "backward": {"rev-vdW-DF2_zero_point_change_to_the_top_eV": -0.1, "rev-vdW-DF2_prefactor_over_the_top_at_300_°C_per_s": "2.8e+13", "log10_rate_constant_per_s": {"rev-vdW-DF2": [-24.9, -18.2, -13.5], "r²SCAN+rVV10": [-28.5, -21.1, -16.0], "optB88-vdW": [-23.7, -17.2, -12.7], "RPBE": [-17.5, -12.0, -8.2], "range": [11.0, 9.1, 7.8], "range_without_RPBE": [4.8, 3.9, 3.3]}}}, "in_rev-vdW-DF2": {"apart": {"Ir(C2H4)2(Cp)*": "C to 1 Ir (×5)", "O*": "O to 2 Ir", "Ir(cyclo[CCHCHCHCH])(C2H4)2*": "Ir to 4 Ir; C to 1 Ir (×6)", "OH*": "O to 2 Ir"}, "along_the_path": {"before": {"eV_against_the_top_on_the_structures_mesh": -0.32, "parting_C22–H23_Å": 1.16, "forming_H23–O24_Å": 2.6, "bonded": "C to 1 Ir (×5); H to 1 Ir; O to 2 Ir"}, "top": {"eV_against_the_top_on_the_structures_mesh": 0.0, "parting_C22–H23_Å": 1.34, "forming_H23–O24_Å": 1.36, "bonded": "C to 1 Ir (×5); O to 2 Ir"}, "after": {"eV_against_the_top_on_the_structures_mesh": -1.11, "parting_C22–H23_Å": 2.71, "forming_H23–O24_Å": 1.04, "bonded": "C to 1 Ir (×5); O to 2 Ir"}}, "at_the_top": {"bonds_to_the_slab_Å": {"C14–Ir(s)": [2.24], "C16–Ir(s)": [2.15], "C18–Ir(s)": [2.15], "C20–Ir(s)": [2.12], "C22–Ir(s)": [2.25], "O24–Ir(s)": [2.0, 2.0]}, "own_bonds_Å": {"Ir1–C2": 2.09, "Ir1–C5": 2.09, "C2–C5": 1.43, "Ir1–C8": 2.13, "Ir1–C11": 2.14, "C8–C11": 1.42, "C14–C16": 1.48, "C16–C18": 1.5, "Ir1–C20": 2.39, "C18–C20": 1.5, "Ir1–C22": 2.09, "C14–C22": 1.46, "C20–C22": 1.5, "C22–H23": 1.34}, "bader_charge_e": -0.63, "bader_charges_e": {"Ir1": 0.51, "C2": -0.09, "C5": -0.1, "C8": -0.09, "C11": -0.1, "C14": -0.09, "C16": -0.09, "C18": -0.09, "C20": -0.19, "C22": -0.38, "O24": -0.87}, "work_function_eV": {"clean": 5.81, "with_it": 4.74}, "d_band_centre_of_the_bonded_atoms_when_clean_eV": -2.03, "largest_move_of_a_slab_atom_Å": 0.13, "wavenumbers_cm-1": "1261i 19 31 54 72 78 100 108 153 194 197 209 241 355 369 404 412 446 466 482 504 530 534 589 637 699 709 742 761 765 788 797 813 845 857 868 900 906 918 930 940 951 975 986 1000 1004 1094 1169 1177 1181 1184 1187 1195 1245 1276 1297 1407 1425 1460 1479 2748 3000 3003 3006 3009 3018 3034 3075 3088 3094 3095 3109", "structure_Å": "Ir1 0.00 0.00 3.88; C2 1.08 0.85 5.45; H3 2.03 0.32 5.64; H4 0.47 1.01 6.34; C5 1.00 1.77 4.37; H6 1.85 1.92 3.70; H7 0.30 2.61 4.43; C8 0.66 -1.92 4.54; H9 1.65 -1.87 5.00; H10 0.60 -2.63 3.71; C11 -0.50 -1.55 5.27; H12 -1.47 -1.98 5.00; H13 -0.42 -1.25 6.32; C14 -1.70 1.86 2.12; H15 -1.56 2.85 2.57; C16 -3.04 1.24 2.06; H17 -3.84 1.65 2.68; C18 -2.85 -0.25 2.02; H19 -3.46 -0.86 2.71; C20 -1.37 -0.50 1.99; H21 -0.95 -1.38 2.55; C22 -0.67 0.83 2.09; H23 0.65 0.76 1.91; O24 1.91 0.52 1.46; Ir(s) -0.70 1.92 0.12; Ir(s) -3.46 1.86 0.05; Ir(s) -3.44 -0.85 0.04; Ir(s) -0.75 -0.92 0.01; Ir(s) 2.02 -0.94 0.10; Ir(s) 2.05 1.96 0.08"}}, "notes": ["Ir(C2H4)2(Cp)* is taken as it lands from the gas, with no full bond from its Ir to the slab. A form with one may be much lower, and may be the one in which it lands on another face.", "Whatever has over nine atoms other than H is in a wider cell than the rest. Each energy is taken against its own cell's clean slab."], "doubts": ["Some of these results are doubtful; see the notes after them."], "notes_on_the_results": {"doubts": ["Ir(cyclo[CCHCHCHCH])(C2H4)2* has a ring that lies on the slab, and holds its Ir by only one carbon, so it's well on the way to splitting.", "The minimum just before the top, with the reactants side by side, lies 0.13 eV below them apart, so the barrier from there is that much higher."]}, "run_times": ["a search for a fragment's poses with the learned potential PET-MAD (148 atoms): 1,253 s on 16 vCPUs (AMD EPYC).", "a search for a step's saddles with the learned potential PET-MAD (149 atoms): 3,704 s on 16 vCPUs (Intel Xeon).", "rev-vdW-DF2 search for a saddle and its ends in our DFT code, with the learned potential PET-MAD choosing the steps (149 atoms): 5,350 s on 16 vCPUs (AMD EPYC).", "rev-vdW-DF2 relaxation of a slab in our DFT code (125 atoms): 186 s on 16 vCPUs (Intel Xeon).", "a run of our DFT code that needed more memory, 2 runs (125 to 149 atoms): 365 to 506 s each on 16 vCPUs (Intel Xeon).", "rev-vdW-DF2 single point on a slab in our DFT code, with a search for lower electronic states, 2 runs (125 to 149 atoms): 754 to 1,316 s each on 32 vCPUs (Intel Xeon).", "r²SCAN+rVV10 single point on a slab in our DFT code, with a search for lower electronic states, 2 runs (125 to 149 atoms): 524 to 530 s each on 16 vCPUs (AMD EPYC).", "optB88-vdW single point on a slab in our DFT code, with a search for lower electronic states, 2 runs (125 to 149 atoms): 178 to 232 s each on 16 vCPUs (AMD EPYC).", "RPBE single point on a slab in our DFT code, with a search for lower electronic states, 2 runs (125 to 149 atoms): 165 to 219 s each on 16 vCPUs (AMD EPYC).", "rev-vdW-DF2 single point on a slab in our DFT code, with a search for lower electronic states (125 atoms): 92 s on 16 vCPUs (AMD EPYC).", "searches for saddles and their ends with a learned potential, and not DFT (149 atoms): 12 s on one shared H100.", "rev-vdW-DF2 force constants of an adsorbate by finite differences in our DFT code, 4 runs (149 atoms): 1,665 to 2,109 s each on 16 vCPUs (AMD EPYC)."]}